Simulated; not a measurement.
{"material": "K2Au3", "space_group": "Immm (71)", "method": "Plane-wave PAW DFT in our DFT code, on a perfect, fully ordered crystal, which may really be disordered, or stable only at another pressure or temperature. The main method, r²SCAN, relaxed it at 0 K within its space group, and searched its primitive cell for a lower electronic or magnetic state. Its Fermi surface is in r²SCAN, PBEsol, LAK (the meta-GGA of Lebeda, Aschebrock and Kümmel), HSE06 and r²SCAN with spin–orbit coupling, all from that structure and any moments, with no further search. Spin–orbit coupling is left out unless it's named. The interpolated bands were cut into sheets at a row of energies, for a thermal mean at 295 K, and Chambers's formula was summed over the electrons' semiclassical orbits on them, without magnetic breakdown. Except in any section on phonons, the scattering isn't calculated. Every state is assumed to have either the same mean free path λ or the same relaxation time, whose size then cancels from the weak-field Hall coefficient.", "definitions": "The Hall tensor R is that of E = (R B) × J, and is negative for electrons. Its mean is a third of its trace. The Hall density is 1/|eR|, from that mean, and counts the carriers only for a single round pocket. ρλ is the resistivity times an equal path, and its mean is that of the mean conductivity. The Hall mobility is the size of the mean R over the mean resistivity, so in an anisotropic metal it mixes directions. It's left out where the anisotropy is extreme, or puts it above the mobility for every choice of axes. The ballistic conductance is per area of the named plane. x lies along a, y in the plane of a and b, and z at right angles to both.", "tests": "Our tests, as shares of a Hall tensor's largest component (or of 0.5e-10 m³/C, if that is more), for assumed scattering: in the main method, finer meshes and sheets moved about 4,000 metals' tensors at 0 K by a median 0.3%, about one in 100 by over 10%, and the worst by 56%. Our own sum over the triangles stands in for the orbits where the usual sheets failed, where ρλ differs over tenfold between directions, or where the tensors at 0 and 295 K lie very far apart. In PBEsol, VASP with BoltzTraP2 repeated 131 cells of up to 8 atoms within a median 2.5% for equal paths and 5% for equal times, though a tenth were over about 20% off, and the worst 73%. The finer settings moved the mean transverse magnetoresistance at 100 T nm by a median 0.3% of itself and up to 20%, where it's over 0.001%. HSE06's k-mesh is twice as coarse as the others', and neither it nor the phonons' meshes were tested.", "lab_check": "Our Hall coefficients missed their lab check, which was fixed beforehand for equal paths. In 15 nonmagnetic compounds at room temperature, two of them silicides and none an aluminide, the main method's differed from the measured ones by a median 59%, with one sign wrong, and 5 of 14 elements' signs were wrong too. For equal times the compounds' differed by 57%, with no sign wrong. With the phonons' own scattering they differed by 39%, with no sign wrong, in the 14 that gave a value. Most of the measurements are of films or were read off figures, and three doubtful ones were left out. Other studies of three of our worst misses, which we looked for only afterwards, differ from those used by up to tenfold and lie nearer to ours, so these figures may overstate our errors up to twofold.", "series": ["The Au–K system: Hall coefficients"], "doubts": ["Some of these results are doubtful; see the notes after them."], "with_the_phonons'_scattering": "Its phonons weren't calculated, so its stability is unchecked too.", "Hall_coefficient_at_295_K_for_assumed_scattering_1e-10_m3_C": {"r²SCAN": {"equal_mean_free_paths": {"field along a": -5.27, "field along b": -6.14, "field along c": 0.286, "mean": -3.71}, "equal_relaxation_times": {"field along a": -3.64, "field along b": -4.47, "field along c": -0.055, "mean": -2.72}}, "PBEsol": {"equal_mean_free_paths": {"field along a": -5.01, "field along b": -6.05, "field along c": 0.586, "mean": -3.49}, "equal_relaxation_times": {"field along a": -3.58, "field along b": -4.63, "field along c": 0.12, "mean": -2.7}}, "LAK": {"equal_mean_free_paths": {"field along a": -5.35, "field along b": -6.12, "field along c": 0.085, "mean": -3.79}, "equal_relaxation_times": {"field along a": -3.67, "field along b": -4.41, "field along c": -0.188, "mean": -2.76}}, "HSE06": {"equal_mean_free_paths": {"field along a": -4.95, "field along b": -6.02, "field along c": 0.28, "mean": -3.56}, "equal_relaxation_times": {"field along a": -3.51, "field along b": -4.24, "field along c": 0.308, "mean": -2.48}}, "r²SCAN with spin–orbit coupling": {"equal_mean_free_paths": {"field along a": -5.3, "field along b": -5.33, "field along c": 0.467, "mean": -3.39}, "equal_relaxation_times": {"field along a": -3.58, "field along b": -3.8, "field along c": 0.215, "mean": -2.39}}}, "its_mean_for_equal_paths": {"sign": "All 5 methods with a value have it negative, though they share that assumption.", "range_across_methods_1e-10_m3_C": 0.4, "as_percent_of_their_mean_size": 11.0}, "from_that_mean": {"r²SCAN": {"sign": "as of electrons", "Hall_density_1e22_per_cm3": 1.68, "Hall_density_per_atom": 0.454, "Hall_mobility_for_each_nm_of_path_cm2_V_s": 1.37}, "PBEsol": {"sign": "as of electrons", "Hall_density_1e22_per_cm3": 1.79, "Hall_density_per_atom": 0.483, "Hall_mobility_for_each_nm_of_path_cm2_V_s": 1.32}, "LAK": {"sign": "as of electrons", "Hall_density_1e22_per_cm3": 1.65, "Hall_density_per_atom": 0.444, "Hall_mobility_for_each_nm_of_path_cm2_V_s": 1.38}, "HSE06": {"sign": "as of electrons", "Hall_density_1e22_per_cm3": 1.75, "Hall_density_per_atom": 0.473, "Hall_mobility_for_each_nm_of_path_cm2_V_s": 1.32}, "r²SCAN with spin–orbit coupling": {"sign": "as of electrons", "Hall_density_1e22_per_cm3": 1.84, "Hall_density_per_atom": 0.497, "Hall_mobility_for_each_nm_of_path_cm2_V_s": 1.23}}, "by_band_in_r²SCAN_for_equal_paths": {"about": "The bands near the Fermi level, upwards in energy, but for those with next to no part. Two that a screw axis sticks together on a face of the zone count as one.", "bands": [{"percent_of_the_conductivity": 5.7, "part_of_the_mean_Hall_coefficient_1e-10_m3_C": 1.65}, {"percent_of_the_conductivity": 87.9, "part_of_the_mean_Hall_coefficient_1e-10_m3_C": -1.44}, {"percent_of_the_conductivity": 6.4, "part_of_the_mean_Hall_coefficient_1e-10_m3_C": -3.92}]}, "magnetoresistance": {"about": "The rise of the resistivity in a field, in % and to no finer than 0.001, for equal paths. It depends only on the field times the path. A mean is over fields and currents along x, y and z. These values have no lab check.", "transverse_mean": {"r²SCAN": {"100 T nm": 1.1, "1000 T nm": 27.0}, "PBEsol": {"100 T nm": 1.1, "1000 T nm": 29.0}, "LAK": {"100 T nm": 1.0, "1000 T nm": 27.0}, "HSE06": {"100 T nm": 1.0, "1000 T nm": 28.0}, "r²SCAN with spin–orbit coupling": {"100 T nm": 0.97, "1000 T nm": 26.0}}, "longitudinal_mean": {"r²SCAN": {"100 T nm": 0.4, "1000 T nm": 8.6}, "PBEsol": {"100 T nm": 0.4, "1000 T nm": 8.9}, "LAK": {"100 T nm": 0.4, "1000 T nm": 8.4}, "HSE06": {"100 T nm": 0.38, "1000 T nm": 8.6}, "r²SCAN with spin–orbit coupling": {"100 T nm": 0.36, "1000 T nm": 8.2}}, "in_r²SCAN_at_100_T_nm": {"field along x": {"current along x": 0.35, "current along y": 0.53, "current along z": 0.57}, "field along y": {"current along x": 0.81, "current along y": 0.3, "current along z": 0.66}, "field along z": {"current along x": 2.2, "current along y": 1.6, "current along z": 0.56}}}, "Fermi_surface": {"r²SCAN": {"rho_lambda_1e-16_ohm_m2": {"along a": 21.6, "along b": 20.9, "along c": 61.4, "mean": 27.2}, "mean_speed_1e5_m_s": 10.2, "ballistic_conductance_1e15_S_m2": {"(001)": 0.128, "(100)": 0.289, "(010)": 0.301, "(110)": 0.337, "(101)": 0.278, "(011)": 0.281, "(111)": 0.323}}, "PBEsol": {"rho_lambda_1e-16_ohm_m2": {"along a": 21.1, "along b": 20.4, "along c": 59.0, "mean": 26.5}, "mean_speed_1e5_m_s": 9.63, "ballistic_conductance_1e15_S_m2": {"(001)": 0.135, "(100)": 0.298, "(010)": 0.311, "(110)": 0.345, "(101)": 0.287, "(011)": 0.29, "(111)": 0.33}}, "LAK": {"rho_lambda_1e-16_ohm_m2": {"along a": 22.0, "along b": 21.4, "along c": 58.7, "mean": 27.5}, "mean_speed_1e5_m_s": 10.3, "ballistic_conductance_1e15_S_m2": {"(001)": 0.132, "(100)": 0.283, "(010)": 0.293, "(110)": 0.332, "(101)": 0.273, "(011)": 0.276, "(111)": 0.318}}, "HSE06": {"rho_lambda_1e-16_ohm_m2": {"along a": 21.6, "along b": 20.8, "along c": 58.8, "mean": 26.9}, "mean_speed_1e5_m_s": 11.2, "ballistic_conductance_1e15_S_m2": {"(001)": 0.134, "(100)": 0.29, "(010)": 0.304, "(110)": 0.339, "(101)": 0.28, "(011)": 0.284, "(111)": 0.325}}, "r²SCAN with spin–orbit coupling": {"rho_lambda_1e-16_ohm_m2": {"along a": 22.1, "along b": 20.8, "along c": 64.6, "mean": 27.6}, "mean_speed_1e5_m_s": 9.77, "ballistic_conductance_1e15_S_m2": {"(001)": 0.123, "(100)": 0.282, "(010)": 0.301, "(110)": 0.333, "(101)": 0.271, "(011)": 0.28, "(111)": 0.319}}}, "at_0_K": {"Hall_coefficient_1e-10_m3_C": {"r²SCAN": {"equal_mean_free_paths": {"field along a": -5.26, "field along b": -6.14, "field along c": 0.268, "mean": -3.71}, "equal_relaxation_times": {"field along a": -3.64, "field along b": -4.47, "field along c": -0.038, "mean": -2.72}}}, "largest_change_of_a_component_with_finer_meshes_and_sheets_in_r²SCAN": {"equal_mean_free_paths": {"1e-10_m3_C": 0.001, "percent_of_the_largest_component": 0.0}, "equal_relaxation_times": {"1e-10_m3_C": 0.003, "percent_of_the_largest_component": 0.1}}}, "copper_calculated_likewise": {"Hall_coefficient_at_295_K_1e-10_m3_C": {"with_the_phonons'_scattering": {"r²SCAN": -0.399, "PBEsol": -0.389, "RPBE": -0.477}, "equal_mean_free_paths": {"r²SCAN": -0.357, "PBEsol": -0.358, "LAK": -0.35, "HSE06": -0.375}, "equal_relaxation_times": {"r²SCAN": -0.452, "PBEsol": -0.453, "LAK": -0.444, "HSE06": -0.472}}, "transverse_magnetoresistance_at_100_T_nm_percent": {"r²SCAN": 0.027, "PBEsol": 0.027, "LAK": 0.027, "HSE06": 0.028}}, "structure_in_r²SCAN": {"conventional_cell": {"lengths_A": [4.9119, 5.4933, 10.0035], "angles_deg": [90.0, 90.0, 90.0]}, "primitive_vectors_A": [[-2.456, 2.7467, 5.0017], [2.456, -2.7467, 5.0017], [2.456, 2.7467, -5.0017]], "fractional_sites": [["K", 0.305, 0.305, 0.0], ["K", 0.695, 0.695, 0.0], ["Au", 0.0, 0.5, 0.5], ["Au", 0.2536, 0.0, 0.2536], ["Au", 0.7464, 0.0, 0.7464]]}, "notes_on_the_results": {"doubts": ["For a field along at least one axis, the Hall coefficient's sign depends on the scattering.", "In r²SCAN its ρλ differs 2.9-fold between directions, so a polycrystal's Hall coefficient can lie far from this mean."]}, "run_times": ["r²SCAN relaxation of the crystal, with a search for lower electronic states, in our DFT code (5 atoms): 811 s on 32 vCPUs (Intel Xeon).", "r²SCAN Fermi sheets at 295 K, with their orbits in a magnetic field, in our DFT code (5 atoms): 145 s on 16 vCPUs (Intel Xeon).", "r²SCAN Fermi sheets at 0 K, with their orbits in a magnetic field, in our DFT code, 2 runs (5 atoms): 61 to 96 s each on 16 vCPUs (Intel Xeon).", "PBEsol Fermi sheets at 295 K, with their orbits in a magnetic field, in our DFT code (5 atoms): 157 s on 16 vCPUs (Intel Xeon).", "LAK Fermi sheets at 295 K, with their orbits in a magnetic field, in our DFT code (5 atoms): 109 s on 16 vCPUs (AMD EPYC).", "HSE06 Fermi sheets at 295 K, with their orbits in a magnetic field, in our DFT code (5 atoms): 200 s on 16 vCPUs (AMD EPYC 9755).", "r²SCAN with spin–orbit coupling Fermi sheets at 295 K, with their orbits in a magnetic field, in our DFT code (5 atoms): 180 s on 16 vCPUs (Intel Xeon)."]}